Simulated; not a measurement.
{"formula": "Nb4Mo3Rh", "space_group": "Pmmm", "property": "relaxed structure and formation energy", "method": {"name": "r²SCAN", "program": "dft", "known_error": "On alloys and other crystals with few anions or none in our tests, it missed measured formation enthalpies by 0.05 eV per atom and volumes by 1.5% on average. Its competing phases and elements may have used any of our builds. Put on one zero, their energies agreed within 0.13 meV per atom in nine of ten, but about one magnetic run in fifty ended in another state."}, "notes": ["A learned potential took the relaxation's first steps, and DFT finished it. No distortion of lower symmetry was looked for, except any that an order of spins or orbitals brings, so the crystal may be unstable against one.", "The hull is built from a list of measured and predicted phases of these elements, in the same method. Most of those were relaxed by a learned potential and then loosely by DFT, which in a few left the potential's cell as it was.", "In our tests the cohesive energies of 22 transition metals missed by 0.4 eV per atom on average, and a compound carries its elements' errors in proportion.", "The states at the Fermi level are averaged over about 0.1 eV.", "A label such as Nb1 counts that element's sites, in the structure's order.", "The formation energy is relative to bcc Nb, bcc Mo and fcc Rh.", "Our list of phases has no other structure of this formula, so none was compared."], "structure": {"cell": {"a": 3.22, "b": 4.545, "c": 9.021}, "sites": [["Nb", "1a", 0, 0, 0], ["Nb", "1c", 0, 0, 0.5], ["Nb", "2r", 0, 0.5, 0.248], ["Mo", "1f", 0.5, 0.5, 0], ["Mo", "2s", 0.5, 0, 0.2559], ["Rh", "1h", 0.5, 0.5, 0.5]], "relaxed_in": "r²SCAN", "before_relaxation": {"source": "a calculated one from the Alexandria database", "space_group": "Pmmm", "cell": {"a": 3.235, "b": 4.578, "c": 9.07}, "sites": [["Nb", "1a", 0, 0, 0], ["Nb", "1c", 0, 0, 0.5], ["Nb", "2r", 0, 0.5, 0.2477], ["Mo", "1f", 0.5, 0.5, 0], ["Mo", "2s", 0.5, 0, 0.2553], ["Rh", "1h", 0.5, 0.5, 0.5]]}}, "values": {"formation_energy_eV_per_atom": -0.216, "energy_above_hull_meV_per_atom": 11, "cohesive_energy_eV_per_atom": 6.22, "band_gap_eV": 0.0, "states_at_fermi_level_per_eV_per_atom": 0.65, "unenhanced_sommerfeld_coefficient_mJ_per_K2_per_mol_of_atoms": 1.54, "density_g_per_cm3": 9.59, "volume_Å3_per_atom": 16.5, "magnetic_order": "none", "dimensions_of_bonding": 3, "is_polar": false, "nearest_neighbours_Å": {"Nb–Mo": 2.73, "Nb–Rh": 2.78}, "neighbours": {"Nb1": "8 Mo (4 at 2.78 and 4 at 2.81 Å) and 6 Nb (4 at 3.19 and 2 at 3.22 Å)", "Nb2": "4 Mo at 2.73 Å, 4 Rh at 2.78 Å and 6 Nb (4 at 3.21 and 2 at 3.22 Å)", "Nb3": "6 Mo (2 at 2.76 and 4 at 2.79 Å), 2 Rh at 2.79 Å and 6 Nb (2 at 3.19, 2 at 3.21 and 2 at 3.22 Å)", "Mo1": "8 Nb (4 at 2.76 and 4 at 2.78 Å) and 6 Mo (2 at 3.22 and 4 at 3.24 Å)", "Mo2": "8 Nb (2 at 2.73, 4 at 2.79 and 2 at 2.81 Å), 2 Rh at 3.16 Å and 4 Mo (2 at 3.22 and 2 at 3.24 Å)", "Rh": "8 Nb (4 at 2.78 and 4 at 2.79 Å), 4 Mo at 3.16 Å and 2 Rh at 3.22 Å"}, "lowest_mixture_of_other_formulas": [{"formula": "Nb6Mo5Rh", "space_group": "Immm", "share_of_atoms": 0.9, "formation_energy_eV_per_atom": -0.202, "structure_is_from": "Alexandria"}, {"formula": "Nb2Rh", "space_group": "P4_2/mnm", "share_of_atoms": 0.06, "formation_energy_eV_per_atom": -0.365, "structure_is_from": "Alexandria"}, {"formula": "NbRh3", "space_group": "P6_3/mmc", "share_of_atoms": 0.04, "formation_energy_eV_per_atom": -0.582, "structure_is_from": "the Materials Project"}], "energy_above_that_mixture_meV_per_atom": 11}, "notes_on_the_results": {"notes": ["No lower state came from starting with parallel or opposed spins."]}, "run_times": {"relaxation_and_ground_state": ["The learned potential PET-MAD, first guess at the structure, which DFT may not use (8 atoms): 13 s on 4 vCPUs (AMD EPYC).", "r²SCAN single point, 9 runs (8 atoms): from 8 s (288 k-points, light settings) to 17 s (240 k-points, spin-polarised, light settings) on 4 vCPUs (AMD EPYC), summing to 1.8 min.", "r²SCAN single point, 5 runs (16 atoms, spin-polarised, light settings): from 10 s (120 k-points) to 13 s (112 k-points) on 16 vCPUs (AMD EPYC), summing to 55 s.", "r²SCAN relaxation, 2 runs (8 atoms): 10 s (288 k-points, 6 steps) and 12 s (640 k-points, 5 steps) on 16 vCPUs (AMD EPYC).", "r²SCAN single point with band energies (8 atoms, 324 k-points, bands at 294 k-points): 17 s on 16 vCPUs (AMD EPYC).", "Together these used 33 vCPU-minutes."]}}